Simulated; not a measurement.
{"formula": "Ag2Al2SeS3", "space_group": "C2", "property": "point defect", "of": {"defect": "F on S's site", "site": ["S", "4c", 0.2508, 0.267, 0.7026]}, "method": {"name": "r²SCAN supercell at one k-point, searched from several starting structures in PBEsol, corrected for its size, and set against HSE06's band edges", "program": "VASP 6.6.1, with our DFT code for the band edges and the permittivity, and pydefect 0.10.1 for the correction", "known_error": "Twenty donors' levels were 0.15 eV from measured ones on average, but the seven deeper than 0.1 eV were 0.4 off and the worst 1.4; formation energies were 0.5 eV off for Schottky and Frenkel pairs, nearly all in halides, and a like calculation of neutral oxygen vacancies was 0.8 eV off."}, "notes": ["Charges from +1 to −1 were calculated, in a supercell of 48 atoms whose images lie 10.5 Å apart. There, at one mean-value k-point, away from Γ, VASP relaxed eleven defect structures with PBEsol, and then, with r²SCAN, the best at each charge that the defect held. A relaxation stops, often at its first step in the second functional, once it is predicted to gain under 4 meV more in the first or 8 meV in the second, and that gain is counted. One that runs out of steps may have up to 50 meV left. The size correction (after Kumagai and Oba) uses a static permittivity of 7.7 to 8.0 by axis. Of two sites it is on the one that is lowest at a charge of +1, by 0.03 eV in PBEsol. Its other charges were started only there, and on another site its levels may differ.", "F₂ is taken as no richer than at 1000 K and 1 bar, and all else is at 0 K.", "The remaining notes are on the crystal's structure and ground state.", "r²SCAN puts Cu's and Ag's filled d levels too high, so such a compound's gap is typically 0.6 to 1.1 eV too narrow, and can close."], "caution": "Some of these results are doubtful; see the notes after them.", "values": {"host_band_gap_eV": 2.91, "stable_charges": [1, -1], "transition_levels": [{"charges": "+1/-1", "above_valence_band_eV": 2.1, "below_conduction_band_eV": 0.81}], "formation_energy_with_fermi_level_at_valence_band_top_eV": {"+1": 0.09, "-1": 4.29}, "formation_energy_with_fermi_level_in_mid_gap_eV": 1.54, "growth_for_these_energies": {"favours_the_defect": "most", "chemical_potentials_from_elements_at_0_K_eV": {"F": -4.67, "S": -1.08}, "in_equilibrium_with": ["elemental Ag", "solid AgAlSe₂ from the Materials Project", "solid AlF₃ from the Materials Project", "solid Al₂S₃ from the Materials Project"]}}, "structure": {"cell": {"a": 11.923, "b": 5.751, "c": 5.847, "beta": 118.53}, "sites": [["Ag", "4c", 0.1339, 0, 0.871], ["Al", "4c", 0.127, 0.5177, 0.3822], ["Se", "2a", 0, 0.2957, 0], ["S", "2b", 0, 0.7198, 0.5], ["S", "4c", 0.2508, 0.267, 0.7026]], "relaxed_in": "r²SCAN", "starting_structure": "a calculated one from the Open Quantum Materials Database"}, "ground_state": {"method": "r²SCAN", "program": "our DFT code", "energy_above_hull_meV_per_atom": 3, "magnetic_order": "none"}, "notes_on_the_results": {"notes": ["Aligned by the mean electrostatic potential, HSE06's valence-band top lies 0.52 eV below r²SCAN's, and its conduction-band bottom 0.11 eV above r²SCAN's, whose gap is 2.29 eV with the supercell's settings. Unless it is said below, a deep level stays put while those edges move, so its depth changes by that edge's shift.", "The level (+1/−1) takes more than one electron at once (negative U), and there the charge 0 lies 0.19 eV higher with its electron self-trapped (and its self-interaction taken out).", "At a charge of +1, it has 2 Al at 1.86 Å, where S had 2 Al at 2.26 Å and 2 Ag at 2.57 Å (of which 2 Ag are now 3.75 to 3.91 Å away), and lies 0.8 Å off the site, and 2 Ag atoms have moved 0.6 to 0.7 Å away from the defect's site. At a charge of −1, it has 2 Al at 1.75 to 1.95 Å, where S had 2 Al at 2.26 Å and 2 Ag at 2.57 Å (of which 2 Ag are now 3.03 to 3.15 Å away), and lies 1.4 Å off the site, and 2 Ag atoms have moved 0.7 to 0.8 Å towards the defect's site.", "These energies put the crystal 3 meV per atom above its competing phases of other formulas, which is within the functional's error, so it is taken as level with them, which narrows the chemical potentials' range or fixes them.", "The following capture's numbers are only for information, and aren't settled, since one of its two states is never stable. At a charge of 0 the defect can capture a hole from the valence-band top, which frees 2.29 eV. The atoms then move, by 14.8 amu^½ Å in mass-weighted distance, and give 1.21 eV to phonons, so the emission peaks at 1.08 eV. Of that relaxation, 0.09 eV is the correction for the cell's size, mostly for the ions' polarisation beyond it. The motion and its forces are only those within the cell. By the forces that set off that motion, the phonons' mean energy is 22 meV, and so the Huang–Rhys factor is 56. That makes the band 0.38 eV wide at half its height in the cold, and 0.61 eV at 300 K. The two states' parabolas cross 0.24 eV up, which is the classical barrier to capture without light. Any error in HSE06's gap passes into these energies. This capture is at the level (+1/0), 2.29 eV above the valence-band top and 0.62 eV below the conduction-band bottom. That isn't among the levels above, since the state at a charge of 0 misses being stable by 0.19 eV where it comes nearest. In that state the electron traps itself. 33% of its orbital is on one Ag, with 16% on one Se and 11% on one Al nearby. The Ag's 2 bonds to S, of 2.47 Å, lengthen by 0.16 Å, and its bond to Se, of 2.57 Å, lengthens by 0.56 Å. The Ag moves 1.21 Å relative to those neighbours. Of the atoms that hold it, one Ag and one Se close from 4.27 to 3.41 Å.", "With the Fermi level at the valence-band top, the formation energy is 2.38 eV at a charge of 0. By these runs that charge is never stable.", "Only the nearest neighbours are listed, so longer bonds may be left out. HSE06 often makes so wide a gap too narrow, by a few tenths of an eV or, in the widest, by over 2 eV, so levels may lie further from one edge or both than is given, and one just inside the true gap may be missed. The edges' error also passes into the formation energies of charged states, and of those with a shallow or localised carrier."]}, "run_times": {"this_property": ["Our DFT code, r²SCAN single point (8 atoms, 60 k-points): 9 s on 4 vCPUs (AMD EPYC).", "Our DFT code, HSE06 single point with band energies (8 atoms, 60 k-points, bands at 3 k-points): 57 s on 16 vCPUs (AMD EPYC).", "Our DFT code, r²SCAN single point with band energies (8 atoms, 5×5×5 k-mesh, bands at 4 k-points): 13 s on 4 vCPUs (AMD EPYC).", "Our DFT code, r²SCAN DFPT Γ-point phonons, permittivity and Born charges with their ground state (8 atoms, 96 k-points, further k-points of its own for the field's response): 37 s on 16 vCPUs (AMD EPYC).", "pydefect, finite-size charge corrections, 14 runs: 2 to 3 s each on 4 vCPUs (AMD EPYC), summing to 29 s.", "Its runs, timed or not, include those on the perfect crystal, and any on an element, but not those behind its hull of competing phases."]}}